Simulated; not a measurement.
{"formula": "CeS", "space_group": "Fm-3m", "property": "relaxed structure and ground state", "method": {"name": "r²SCAN", "program": "VASP 6.6.1", "in_general": "The crystal is relaxed with density functional theory in VASP, a plane-wave PAW code, using r²SCAN, a meta-GGA functional, with spin. DFT starts from a learned potential's guess (PET-MAD or PET-OMat) where that lies near the starting structure, and from the starting structure too where the guess goes far. A few collinear magnetic orders are tried wherever a moment survives, and the relaxation keeps the starting symmetry unless such an order lowers it. All this is at 0 K, for perfectly ordered crystals, without zero-point energy, spin–orbit coupling, a Hubbard U or long-range dispersion forces. VASP gives the energies, forces and stresses, and our own optimiser moves the atoms and the cell, with the stress corrected for the finite cutoff.", "caveats": ["The ground state's runs didn't search the filling of the open d or f shell, so a state of lower energy, perhaps with a gap, may have been missed."]}, "notes": ["r²SCAN leaves the 4f electron of trivalent Ce at the Fermi level, which can make an insulator a metal. A partly filled 4f shell has several states in r²SCAN, and a calculation can end in one that is up to 0.1 eV per atom above the lowest."], "caution": "Some of these results are doubtful; see the notes after them.", "values": {"volume_Å3_per_atom": 24.39, "density_g_per_cm3": 5.86, "formation_energy_eV_per_atom": -2.359, "cohesive_energy_eV_per_atom": 5.82, "band_gap_eV": 0.0, "magnetic_order": "antiferromagnetic", "net_spin_moment_μB_per_formula_unit": 0.0, "largest_atomic_spin_moment_μB": 1.02}, "structure": {"cell": {"a": 5.8}, "sites": [["Ce", "4a", 0, 0, 0], ["S", "4b", 0.5, 0.5, 0.5]], "relaxed_in": "r²SCAN", "starting_structure": "a measured one from the Crystallography Open Database", "before_relaxation": {"space_group": "Fm-3m", "cell": {"a": 5.778}, "sites": [["Ce", "4a", 0, 0, 0], ["S", "4b", 0.5, 0.5, 0.5]]}}, "measured": ["Measured at an unlisted temperature: a = 5.778 Å (Wyckoff, Crystal Structures, volume 1, 1963; COD 9008614). The relaxed volume is 1.1% larger."], "notes_on_the_results": {"notes": ["Relaxed CeS: space group Fm-3m, 2 atoms in the primitive cell, 24.39 Å³ per atom, 5.86 g/cm³", "Neighbours: Ce has 6 S at 2.90 Å [CeS₆ octahedron]. S has 6 Ce at 2.90 Å.", "Formation energy: −2.359 eV per atom, from fcc Ce (space group Fm-3m) and orthorhombic S₈ (space group Fddd).", "Cohesive energy: 5.82 eV per atom, from free atoms. The elements' own are Ce 4.00, S 2.93. These all leave out spin–orbit coupling, which usually lowers a free atom's energy more than a bound one's, and so would probably lower the crystal's cohesive energy.", "Magnetism: undecided, since the states that were compared may fill their orbitals differently. The results here are for the one that ends lowest, which is antiferromagnetic, with no net moment. Spins are opposed in 2/3 of the Ce–Ce pairs at 4.10 Å and in 1/3 at 5.80 Å. The pairs that S bridges at over 140° are Ce–S–Ce at 5.80 Å (180°), 1/3 opposed. The moments within atomic spheres, whose radii are about 0.4 of each atom's shortest bond and so grow with it, are Ce ±1.02 μB.", "This is the lowest state, but for one that is told of below, found from 13 collinear starts. On the structure relaxed from parallel spins, rougher runs with fewer k-points give the states these energies in meV per Ce, by the share of Ce–Ce pairs that are opposed: this order (2/3 at 4.10 Å and 1/3 at 5.80 Å), −206; 2/3 at 4.10 Å and none at 5.80 Å, −205; half at 4.10 Å and all at 5.80 Å, −105; parallel, 0. With each relaxed and with the full k-points, this state lies 15.1 meV per Ce below parallel spins. The list leaves out the state without moments, which lies at +48.", "An earlier run with moments ended about 86 meV per atom below this state, in a state of the electrons that the final runs didn't find again. So the energy here is probably too high by about that, and the differences between the orders are in doubt and aren't counted as couplings.", "The list's differences are far larger than the final runs', so its states probably have other fillings of the orbitals, and those differences aren't couplings of the spins.", "Band gap (r²SCAN): none, so it is a metal. The density of states at the Fermi level, averaged over about 0.1 eV, is 0.80 per eV per atom."], "on_the_method": {"caveats": ["An earlier run with moments ended about 86 meV per atom below this state, in a state of the electrons that the final runs didn't find again. So the energy here is probably too high by about that, and the differences between the orders are in doubt and aren't counted as couplings."]}}, "run_times": {"this_calculation": ["VASP, r²SCAN single point, 19 runs: from 20 s (2 atoms, 9×9×9 k-mesh, light settings) to 19 min (8 atoms, 245 k-points, spin-polarised) on 4 vCPUs, summing to 2.1 h.", "VASP, r²SCAN single point (8 atoms, 864 k-points, spin-polarised): 9.3 min on 16 vCPUs (AMD EPYC).", "The learned potential PET-OMat, finite-difference Hessian to precondition DFT's relaxation, 6 runs: from 9 s (4 atoms) to 12 s (2 atoms) on 4 vCPUs (AMD EPYC), summing to 61 s.", "VASP, r²SCAN relaxation, 4 runs (spin-polarised): from 3.4 min (4 atoms, 192 k-points, 3 steps) to 32 min (2 atoms, 13×13×13 k-mesh, 3 steps) on 4 vCPUs, summing to 60 min.", "VASP, r²SCAN relaxation, 4 runs (spin-polarised, 3 steps): from 6.1 min (8 atoms, 5×5×5 k-mesh) to 16 min (4 atoms, 1,134 k-points) on 16 vCPUs, summing to 42 min.", "VASP, r²SCAN single point with band energies (8 atoms, 864 k-points, bands at 70 k-points, spin-polarised): 11 min on 16 vCPUs (Intel Xeon).", "Together these used 29 vCPU-hours."]}}